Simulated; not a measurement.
{"material": "amorphous Y₀.₆Hf₀.₄O₁.₇ on Ge", "family": "amorphous insulators on silicon, germanium and other cubic channels", "design": {"channel": "Ge", "host": "Y", "guest": "Hf", "share": 0.4, "nitrogen": 0}, "what": "one cell of amorphous Y₀.₆Hf₀.₄O₁.₇", "formula": "Hf15Y22O63", "method": "Quenched from the melt with the learned potential PET-MAD, which also gave the vibrations, and relaxed with its cell in r²SCAN (our DFT code). The gap with vibrations is from one snapshot, so its difference from the gap at rest is noisy. A gap is at Γ. It passes over one filled level for every 20 anions, and up to as many empty ones that are spread over fewer than ten atoms. The optical permittivity is from r²SCAN in VASP.", "check_against_measurements": {"summary": "This method failed its check, against internal photoemission from one group on 12 channels and photoemission from seven groups on silicon. Between channels, a change in the insulator's conduction edge over the channel's valence edge was 0.68 eV off (root mean square), where 0.5 was allowed and predicting no change gives 0.70. A change of insulator was 0.69 eV off for electrons, against 0.64, and 0.87 for holes, against 0.92. Without silica, both were about twice as far off as predicting no change. Against internal photoemission, the conduction edges of insulators other than silica lay 0.5 eV too low on silicon, on average, and 0.5 eV too high on germanium. Barriers for holes were 0.7 eV too high on average, and Al₂O₃'s and HfO₂'s on silicon 0.9 to 2.3 eV too high. Nine of the alloy channels weren't compared, SiGe among them. The channel's gap, which the barrier for electrons subtracts, is unchecked, as are the density, the permittivity and the bonds.", "properties": {}}, "caveats": ["By our own rule, a cell is partly crystallised if its cations' strongest Bragg peak is over half a perfect crystal's. Glassy ones have 0.15 to 0.4 of it, and some lie between.", "The hybrid's gaps of these glasses can miss those of real films by about 2 eV either way. Silica's is 9.9 eV against a measured 8.9 (Afanas'ev and Stesmans, 2000)."], "quench_ps": 14.1, "partly_crystallised": false, "density_g_cm3": 6.724, "optical_permittivity_zz": 3.901, "gap_ev": {"r2scan": 4.46, "hse06": 5.488, "dielectric_dependent_pbe0": 6.291, "dielectric_dependent_pbe0_with_vibrations": 5.897}, "cations": {"Hf": {"anions_around": 5.867, "median_bond_angstrom": 2.066}, "Y": {"anions_around": 6.636, "median_bond_angstrom": 2.316}}, "largest_force_left_ev_angstrom": 0.016, "structure_from_learned_potential": {"lattice_angstrom": [[11.204, 0.0, 0.0], [0.0, 11.204, 0.0], [0.0, 0.0, 11.204]], "sites_fractional": [["O", 0.6722, 0.4659, 0.4812], ["Y", 0.4711, 0.0448, 0.668], ["O", 0.0188, 0.5701, 0.5551], ["O", 0.8833, 0.362, 0.0295], ["Y", 0.2248, 0.2479, 0.0346], ["Y", 0.7019, 0.8847, 0.9191], ["O", 0.2699, 0.0678, 0.0904], ["Y", 0.2044, 0.5375, 0.9627], ["O", 0.707, 0.7249, 0.3194], ["O", 0.5264, 0.0321, 0.2283], ["Hf", 0.2493, 0.8012, 0.7625], ["O", 0.4167, 0.7963, 0.1523], ["O", 0.537, 0.0535, 0.4866], ["O", 0.5579, 0.808, 0.5275], ["O", 0.3082, 0.4444, 0.4467], ["Hf", 0.2285, 0.4234, 0.2871], ["Hf", 0.9192, 0.9422, 0.4515], ["Y", 0.868, 0.7836, 0.1973], ["O", 0.9442, 0.7071, 0.9956], ["Y", 0.7077, 0.4654, 0.6723], ["O", 0.3536, 0.4032, 0.963], ["O", 0.0814, 0.3399, 0.3368], ["Y", 0.9822, 0.9743, 0.7529], ["Hf", 0.3793, 0.9379, 0.05], ["O", 0.7659, 0.181, 0.4473], ["O", 0.8733, 0.1519, 0.8093], ["O", 0.3611, 0.1407, 0.8228], ["O", 0.5645, 0.4434, 0.7968], ["O", 0.7807, 0.6476, 0.607], ["Y", 0.964, 0.3449, 0.7864], ["Y", 0.2091, 0.4756, 0.6314], ["O", 0.0915, 0.5084, 0.801], ["Hf", 0.9665, 0.3897, 0.188], ["O", 0.9426, 0.7509, 0.3843], ["O", 0.2301, 0.6792, 0.6087], ["O", 0.2698, 0.8764, 0.9261], ["O", 0.6087, 0.7382, 0.8063], ["O", 0.5326, 0.9792, 0.9813], ["O", 0.3493, 0.5378, 0.1833], ["Y", 0.8186, 0.5857, 0.4079], ["Y", 0.7466, 0.1333, 0.6457], ["Hf", 0.6906, 0.8031, 0.6536], ["Hf", 0.2184, 0.19, 0.7204], ["O", 0.3111, 0.1376, 0.5652], ["O", 0.2532, 0.7934, 0.403], ["O", 0.4632, 0.5804, 0.5883], ["Y", 0.4137, 0.1482, 0.3699], ["O", 0.3342, 0.2918, 0.2174], ["Y", 0.8022, 0.5587, 0.0087], ["Y", 0.498, 0.6001, 0.8702], ["O", 0.1318, 0.4272, 0.115], ["O", 0.005, 0.9791, 0.9517], ["O", 0.1669, 0.0138, 0.7122], ["O", 0.0802, 0.7871, 0.8069], ["O", 0.5258, 0.2384, 0.9932], ["O", 0.8384, 0.3259, 0.6344], ["O", 0.9292, 0.0716, 0.5903], ["Y", 0.9481, 0.6532, 0.7356], ["Hf", 0.0781, 0.8209, 0.999], ["O", 0.1127, 0.2349, 0.8737], ["O", 0.8223, 0.9491, 0.2992], ["O", 0.1531, 0.597, 0.3196], ["Hf", 0.6883, 0.3126, 0.3638], ["O", 0.6442, 0.9689, 0.7356], ["O", 0.5841, 0.485, 0.2737], ["Y", 0.5743, 0.6678, 0.1932], ["O", 0.3519, 0.8785, 0.6334], ["Hf", 0.2837, 0.696, 0.2357], ["Y", 0.9636, 0.2492, 0.4804], ["O", 0.5747, 0.215, 0.7101], ["O", 0.7587, 0.0439, 0.0381], ["O", 0.8385, 0.5122, 0.8181], ["O", 0.042, 0.0669, 0.4001], ["O", 0.1962, 0.6992, 0.0763], ["Y", 0.4923, 0.3911, 0.122], ["O", 0.8568, 0.3822, 0.343], ["O", 0.2718, 0.0283, 0.3362], ["Hf", 0.4642, 0.2947, 0.826], ["O", 0.8863, 0.5588, 0.1929], ["Y", 0.1193, 0.0453, 0.2238], ["O", 0.4378, 0.6589, 0.3592], ["O", 0.0944, 0.3024, 0.6306], ["O", 0.6466, 0.2579, 0.1982], ["O", 0.3212, 0.3494, 0.7233], ["O", 0.0502, 0.872, 0.1705], ["Y", 0.9168, 0.1484, 0.9952], ["Hf", 0.3969, 0.7325, 0.5211], ["Y", 0.206, 0.9806, 0.5094], ["Hf", 0.4887, 0.487, 0.434], ["O", 0.8392, 0.8283, 0.7698], ["Hf", 0.0976, 0.7, 0.4637], ["O", 0.714, 0.7533, 0.0688], ["O", 0.3151, 0.6527, 0.8372], ["O", 0.0501, 0.855, 0.5562], ["O", 0.044, 0.2043, 0.1353], ["O", 0.515, 0.3087, 0.4216], ["Hf", 0.6085, 0.1145, 0.0941], ["O", 0.5935, 0.5441, 0.0337], ["Y", 0.6386, 0.9281, 0.3794], ["O", 0.7637, 0.9201, 0.5336]]}, "structure_after_r2scan": {"lattice_angstrom": [[11.295, 0.401, -0.2], [0.401, 11.092, -0.141], [-0.2, -0.141, 11.139]], "sites_fractional": [["O", 0.6777, 0.4773, 0.4768], ["Y", 0.4689, 0.0386, 0.6824], ["O", 0.0266, 0.5817, 0.5534], ["O", 0.8772, 0.3608, 0.0275], ["Y", 0.2304, 0.2322, 0.0365], ["Y", 0.7186, 0.8693, 0.9158], ["O", 0.2676, 0.0379, 0.0774], ["Y", 0.2103, 0.5276, 0.9621], ["O", 0.7036, 0.7235, 0.323], ["O", 0.5234, 0.0091, 0.1993], ["Hf", 0.2595, 0.7889, 0.7661], ["O", 0.4127, 0.7861, 0.157], ["O", 0.5237, 0.0595, 0.4919], ["O", 0.5547, 0.8131, 0.5229], ["O", 0.3183, 0.4271, 0.4454], ["Hf", 0.2277, 0.4272, 0.2834], ["Hf", 0.9076, 0.9574, 0.4441], ["Y", 0.8498, 0.7843, 0.1996], ["O", 0.9068, 0.7334, 0.9911], ["Y", 0.6914, 0.4968, 0.6755], ["O", 0.347, 0.3777, 0.9714], ["O", 0.0882, 0.3489, 0.3392], ["Y", 0.989, 0.9783, 0.7492], ["Hf", 0.4109, 0.9306, 0.054], ["O", 0.7773, 0.1746, 0.4414], ["O", 0.8714, 0.1567, 0.8083], ["O", 0.3615, 0.1461, 0.8374], ["O", 0.5539, 0.4544, 0.8024], ["O", 0.7913, 0.6512, 0.6012], ["Y", 0.9544, 0.3478, 0.7874], ["Y", 0.2038, 0.482, 0.6402], ["O", 0.0855, 0.5094, 0.8045], ["Hf", 0.9701, 0.3866, 0.1865], ["O", 0.9364, 0.7601, 0.3848], ["O", 0.2384, 0.6803, 0.5997], ["O", 0.373, 0.8312, 0.8994], ["O", 0.6359, 0.7138, 0.7908], ["O", 0.5509, 0.9775, 0.9688], ["O", 0.3373, 0.5353, 0.1727], ["Y", 0.8268, 0.5859, 0.4129], ["Y", 0.7423, 0.1455, 0.6419], ["Hf", 0.6967, 0.8118, 0.6438], ["Hf", 0.2155, 0.1942, 0.7341], ["O", 0.3033, 0.1405, 0.5785], ["O", 0.246, 0.805, 0.3986], ["O", 0.4799, 0.5873, 0.5881], ["Y", 0.3897, 0.1837, 0.4103], ["O", 0.3381, 0.2876, 0.2186], ["Y", 0.7866, 0.5551, 0.0071], ["Y", 0.4985, 0.6293, 0.8799], ["O", 0.1272, 0.4252, 0.1125], ["O", 0.0211, 0.9872, 0.9531], ["O", 0.1696, 0.0181, 0.7196], ["O", 0.0934, 0.7861, 0.8191], ["O", 0.5494, 0.2354, 0.9866], ["O", 0.8225, 0.3349, 0.6359], ["O", 0.9307, 0.0809, 0.5903], ["Y", 0.9484, 0.6551, 0.7383], ["Hf", 0.0519, 0.8193, 0.0052], ["O", 0.1093, 0.2409, 0.8801], ["O", 0.7977, 0.9544, 0.2947], ["O", 0.1554, 0.605, 0.3168], ["Hf", 0.6951, 0.3129, 0.3611], ["O", 0.6445, 0.9618, 0.7408], ["O", 0.5766, 0.4716, 0.2747], ["Y", 0.5699, 0.6576, 0.2011], ["O", 0.3494, 0.8764, 0.6374], ["Hf", 0.2765, 0.6996, 0.2296], ["Y", 0.9646, 0.2513, 0.4816], ["O", 0.5648, 0.2073, 0.7122], ["O", 0.7758, 0.0275, 0.0361], ["O", 0.8366, 0.5213, 0.8189], ["O", 0.0339, 0.0682, 0.3915], ["O", 0.193, 0.7072, 0.0605], ["Y", 0.4905, 0.3794, 0.1208], ["O", 0.8597, 0.3787, 0.339], ["O", 0.2714, 0.0497, 0.3465], ["Hf", 0.466, 0.3025, 0.8282], ["O", 0.8836, 0.5612, 0.1891], ["Y", 0.1262, 0.0379, 0.2216], ["O", 0.4274, 0.6515, 0.3566], ["O", 0.0865, 0.3064, 0.6352], ["O", 0.6462, 0.2415, 0.204], ["O", 0.316, 0.3485, 0.7258], ["O", 0.0383, 0.8676, 0.1792], ["Y", 0.9117, 0.151, 0.9962], ["Hf", 0.3983, 0.7374, 0.5183], ["Y", 0.201, 0.9873, 0.5121], ["Hf", 0.4917, 0.4839, 0.4368], ["O", 0.8507, 0.8363, 0.7596], ["Hf", 0.0974, 0.7105, 0.4626], ["O", 0.6892, 0.7444, 0.0692], ["O", 0.3103, 0.618, 0.8192], ["O", 0.0485, 0.8679, 0.555], ["O", 0.0452, 0.202, 0.1384], ["O", 0.537, 0.3053, 0.4399], ["Hf", 0.6214, 0.1005, 0.0886], ["O", 0.5848, 0.5354, 0.0381], ["Y", 0.6218, 0.9345, 0.3758], ["O", 0.7589, 0.9325, 0.5312]]}, "run_times": ["r²SCAN and HSE06 on the channel's crystal in our DFT code (8 atoms): 44 s on 16 vCPUs (Intel Xeon).", "melt, quench and vibrations of the glass with PET-MAD, 6 runs (100 atoms): 817 to 2,435 s each on 4 vCPUs (AMD EPYC, Intel Xeon).", "r²SCAN relaxation of the glass in our DFT code, 6 runs (100 atoms): 162 to 617 s each on 16 vCPUs (AMD EPYC, Intel Xeon).", "levels of the glass in our DFT code, once with HSE06 and twice with dielectric-dependent PBE0, 6 runs (100 atoms): 438 to 1,400 s each on 16 vCPUs (AMD EPYC, Intel Xeon).", "melt and quench of the insulator on the channel with PET-MAD, 10 runs (220 atoms): 492 to 1,293 s each on 16 vCPUs (AMD EPYC, Intel Xeon).", "r²SCAN relaxation of the stack in our DFT code, 10 runs (220 atoms): 246 to 796 s each on 16 vCPUs (AMD EPYC, Intel Xeon)."]}